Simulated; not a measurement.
{"formula": "CsMo3O9", "space_group": "C2/m", "property": "relaxed structure and formation energy", "method": {"name": "r²SCAN+U (U = 2.7 eV on Mo)", "program": "dft", "known_error": "On oxides and halides with a U in our tests, it missed measured formation enthalpies by 0.03 eV per atom and volumes by 1% on average. Its competing phases and elements may have used any of our builds. Put on one zero, their energies agreed within 0.13 meV per atom in nine of ten, but about one magnetic run in fifty ended in another state."}, "notes": ["A learned potential took the relaxation's first steps, and DFT finished it. No distortion of lower symmetry was looked for, except any that an order of spins or orbitals brings, so the crystal may be unstable against one.", "The hull is built from a list of measured and predicted phases of these elements, in the same method. Most of those were relaxed by a learned potential and then loosely by DFT, which in a few left the potential's cell as it was.", "The energies of the metals with a U, and of O₂, F₂ and Cl₂, each have a shift that is fitted to measured formation enthalpies.", "A label such as Mo1 counts that element's sites, in the structure's order.", "The formation energy is relative to bcc Cs, Mo's fitted energy and O₂'s fitted energy.", "A real form can lie above another if it is made at high pressure or temperature. DFT can also misrank two forms, as r²SCAN puts rutile above anatase, and hcp Co above bcc.", "r²SCAN+U can choose the wrong magnetic order, or give one to a crystal that really has none."], "caution": "Some of these results are doubtful; see the notes after them.", "structure": {"cell": {"a": 16.443, "b": 7.68, "c": 6.435, "beta": 94.21}, "sites": [["Cs", "4i", 0.1987, 0, 0.8253], ["Mo", "4i", 0.3911, 0, 0.3525], ["Mo", "8j", 0.0531, 0.2394, 0.2702], ["O", "4g", 0, 0.2451, 0], ["O", "4i", 0.0322, 0, 0.2959], ["O", "4i", 0.2997, 0, 0.4605], ["O", "4i", 0.3669, 0, 0.0908], ["O", "4i", 0.4647, 0, 0.6915], ["O", "8j", 0.0731, 0.2643, 0.5913], ["O", "8j", 0.1519, 0.2315, 0.2195]], "relaxed_in": "r²SCAN+U (U = 2.7 eV on Mo)", "before_relaxation": {"source": "a measured one from the Crystallography Open Database", "space_group": "C2/m", "cell": {"a": 15.862, "b": 7.728, "c": 6.408, "beta": 94.37}, "sites": [["Cs", "4i", 0.1924, 0, 0.8306], ["Mo", "4i", 0.3898, 0, 0.3525], ["Mo", "8j", 0.0533, 0.239, 0.2723], ["O", "4g", 0, 0.2414, 0], ["O", "4i", 0.0352, 0, 0.297], ["O", "4i", 0.2941, 0, 0.4584], ["O", "4i", 0.3655, 0, 0.09], ["O", "4i", 0.4632, 0, 0.687], ["O", "8j", 0.0745, 0.2624, 0.596], ["O", "8j", 0.156, 0.2383, 0.2236]]}}, "values": {"formation_energy_eV_per_atom": -2.013, "energy_above_hull_meV_per_atom": 34, "band_gap_eV": 0.89, "gap_is_direct": false, "least_direct_gap_eV": 0.9, "density_g_per_cm3": 4.63, "volume_Å3_per_atom": 15.58, "magnetic_order": "antiferromagnetic", "kind_of_order_is_decided_in_this_method": true, "net_moment_μB_per_formula_unit": 0.0, "dimensions_of_bonding": 3, "is_polar": false, "nearest_neighbours_Å": {"Mo–O": 1.68, "Cs–O": 2.97}, "neighbours": {"Cs": "8 O at 2.97 to 3.24 Å [1 more O at 3.82 Å]", "Mo1": "6 O (2 at 1.70, 2 at 1.93 and 2 at 2.41 to 2.42 Å, the nearest two 105° apart) [MoO₆ octahedron, uneven bonds, angles 71 to 105°]", "Mo2": "6 O at 1.68 to 2.33 Å [MoO₆ octahedron, uneven bonds, angles 72 to 102°]", "O1 and O2": "2 Mo at 1.88 to 1.89 Å (156 to 177° apart)", "O3 and O4": "1 Mo at 1.70 Å and 1 Cs at 2.97 to 3.14 Å", "O5": "4 Mo (2 at 2.04, 1 at 2.41 and 1 at 2.42 Å, the nearest two 158° apart)", "O6": "3 Mo (1 at 1.93, 1 at 2.08 and 1 at 2.33 Å) and 1 Cs at 3.19 Å", "O7": "1 Mo at 1.68 Å and 2 Cs at 3.24 Å"}, "shortest_distances_of_other_pairs_Å": {"Mo–Mo": 3.23}, "lowest_mixture_of_other_formulas": [{"formula": "Cs2Mo5O16", "space_group": "C2/c", "share_of_atoms": 0.885, "formation_energy_eV_per_atom": -2.028, "structure_is_from": "the Materials Project"}, {"formula": "MoO2", "space_group": "P4_2/mnm", "share_of_atoms": 0.115, "formation_energy_eV_per_atom": -2.052, "structure_is_from": "the Materials Project"}], "energy_above_that_mixture_meV_per_atom": 18}, "measured": ["Measured at an unlisted temperature: a = 15.862 Å, b = 7.728 Å, c = 6.408 Å and β = 94.37° (Tsai et al., Journal of Solid State Chemistry 69, 329, 1987; COD 1541063). The relaxed volume is 3.5% larger. In the measured cell, the relaxed fractional coordinates put every atom within 0.11 Å of its measured place.", "Measured: volume 15.06 Å³/atom (diffraction)."], "notes_on_the_results": {"notes": ["Through its 6 O, Mo1 shares edges with 5 Mo. Through its 6 O, Mo2 shares edges with 3 Mo, and corners with 3 Mo (Mo–O–Mo 156 to 177°). That count leaves out Cs.", "The crystal lies 34 meV per atom above another structure of this formula, one from our own calculations in space group P2_1. That structure has a formation energy of −2.047 eV per atom and 14.5 Å³ per atom, and is listed with 26 atoms in its primitive cell. On its own mesh of k-points, that structure's gap is 1.0 eV in r²SCAN+U (a full calculation may find another magnetic order, and a gap that differs by about 1 eV).", "The relaxed crystal is itself among the listed phases, one from the Materials Project, and the Materials Project or the COD lists a sample in its space group.", "Occupations of the d shells' natural orbitals, out of 1 for each spin, with U = 2.7 eV on Mo: Mo1, 0.43, 0.42, 0.39, 0.38 × 2 in both spins; Mo2, majority 0.67, 0.42, 0.37 × 2, 0.36 and minority 0.40, 0.36, 0.35 × 2, 0.31.", "The band gap is indirect, from the zone-boundary point k = (0.5, 0.5, 0) to the zone-boundary point k = (0.5, 0.5, −0.5). The least direct gap lies at the zone-boundary point k = (0.5, 0.5, 0). Here k is in the reciprocal axes of the conventional cell.", "Where a spin is spread over several atoms, as here, the gap in r²SCAN+U was mostly from a tenth to nearly all of HSE06's in our tests."]}, "run_times": {"relaxation_and_ground_state": ["The learned potential PET-MAD, first guess at the structure, which DFT may not use (26 atoms): 13 s on 4 vCPUs (AMD EPYC).", "r²SCAN+U single point, 16 runs (spin-polarised): from 7 s (26 atoms, 24 k-points) to 56 s (26 atoms, 216 k-points) on 16 vCPUs (AMD EPYC), summing to 6.1 min.", "r²SCAN+U single point (26 atoms, 48 k-points, light settings): 18 s on 4 vCPUs (AMD EPYC).", "r²SCAN+U search for the lowest filling of the orbitals (26 atoms, 9 k-points, spin-polarised, light settings): 6.0 min on 4 vCPUs (AMD EPYC).", "r²SCAN+U relaxation, 4 runs (26 atoms): from 32 s (96 k-points, 9 steps) to 60 s (48 k-points, spin-polarised, 8 steps) on 16 vCPUs (AMD EPYC), summing to 3.4 min.", "r²SCAN+U single point with band energies, 2 runs (26 atoms, 96 k-points, spin-polarised): 49 s (bands at 25 k-points) and 87 s (bands at 115 k-points) on 16 vCPUs (AMD EPYC).", "Together these used 3.6 vCPU-hours."]}}